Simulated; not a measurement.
{"formula": "PuWC2", "space_group": "Pnma", "property": "surface energy and work function", "of": {"face": "(1 0 0)", "termination": "C, with C at 0.34 Å and PuW at 0.82 Å beneath it as cut"}, "method": {"name": "r²SCAN on a slab", "program": "dft", "known_error": "In our r²SCAN tests on four faces of Fe and Ni, work functions were 0.25 to 1.0 eV too low, and Fe's mean surface energy matched measurement; other magnets' are untested."}, "notes": ["The slab was started in the crystal's magnetic order, and no other was tried at the face.", "Its f electrons can settle in other orbitals than the crystal's, which isn't checked directly. In our tests that moved a metal's surface energy by about 0.1 J/m², and made an oxide's far too high.", "The surface stress is rough: in our test on one face of a metal, it went from 0.8 to 1.9 N/m with the mesh and the thickness.", "The moments are sizes, for each element's outermost atoms, however deep those lie. Each is within a sphere whose radius is about 0.4 of its atom's shortest bond, so a change in that bond at the face changes the value by that alone.", "The cut breaks 27.5 Pu–C (2.41 to 2.64 Å), 27.5 Pu–W (3.27 to 3.39 Å) and 5.5 W–C (2.11 Å) bonds per nm², for the two new faces together.", "The slab is bare and stoichiometric. A learned potential (PET-OMat) chose its cut and starting positions, from which r²SCAN relaxed it. A reconstruction may have been missed, and no other thickness was tried.", "The values leave out spin–orbit coupling.", "The remaining notes are on the crystal's structure and ground state.", "A partly filled 5f shell has several states in r²SCAN, and a calculation can end in one that is up to 0.1 eV per atom above the lowest, with another gap and another ranking of the magnetic orders. In our tests, r²SCAN's volumes for metals with moments on plutonium ran from 6% too small to 10% too large.", "The ground state's moments on plutonium are the spins alone, without the orbital moments that spin–orbit coupling brings. The real moments on plutonium, and their order, may be quite different, and in many such metals they vanish.", "DFT can miss strong correlation in the 5f bands of plutonium, so the real states at the Fermi level may be quite different.", "r²SCAN can give a metal moments that are too large, or that the real one lacks, and can choose the wrong order."], "caution": "Some of these results are doubtful; see the notes after them.", "structure": {"cell": {"a": 5.735, "b": 3.37, "c": 10.805}, "sites": [["Pu", "4c", 0.0775, 0.25, 0.1392], ["W", "4c", 0.4134, 0.25, 0.8944], ["C", "4c", 0.1661, 0.25, 0.7493], ["C", "4c", 0.2254, 0.25, 0.4833]], "relaxed_in": "r²SCAN", "starting_structure": "a calculated one from the Materials Project", "slab": {"atoms": 32, "thickness_A": 11.5, "surface_cell": {"a": 3.37, "b": 10.8, "gamma": 90.0}}}, "values": {"surface_energy_J_per_m2": 2.62, "work_function_eV": 4.18, "tensile_surface_stress_averaged_over_directions_N_per_m": -3.6, "outer_atoms_move_out_from_slab_middle_A": {"C": -0.21}, "moment_within_spheres_of_topmost_atoms_μB": {"Pu": 4.33}, "their_moment_within_spheres_in_the_crystal_μB": {"Pu": 3.93}}, "ground_state": {"method": "r²SCAN", "program": "dft", "energy_above_hull_meV_per_atom": 0, "magnetic_order": "antiferromagnetic"}, "notes_on_the_results": {"notes": ["The final run leaves forces of up to 0.21 eV/Å, so the slab isn't fully relaxed.", "The remaining notes are on the crystal's structure and ground state.", "Spin–orbit coupling takes the ground state's density of states at the Fermi level from 0.20 to 0.32 per eV per atom."]}, "run_times": {"this_property": ["The learned potential PET-OMat, first guess at the structure, which DFT may not use (16 atoms): 9 s on 4 vCPUs (AMD EPYC).", "The learned potential PET-OMat, screening and relaxations of candidate slabs, 4 runs (at most 96 atoms): from 26 s (1 face) to 3.8 min (13 faces) on 16 vCPUs, summing to 7.0 min.", "r²SCAN relaxation in a fixed cell, 3 runs (spin-polarised, cell with vacuum): from 8.3 min (16 atoms, 77 k-points, 5 steps) to 56 min (32 atoms, 44 k-points, 8 steps) on 16 vCPUs, summing to 2.0 h.", "r²SCAN single point, 5 runs (spin-polarised): from 4.3 min (16 atoms, 1,020 k-points) to 13 min (32 atoms, 85 k-points, cell with vacuum) on 16 vCPUs (AMD EPYC), summing to 38 min.", "r²SCAN single point (48 atoms, 85 k-points, spin-polarised, cell with vacuum): 62 min on 32 vCPUs (Intel Xeon).", "Together these used 76 vCPU-hours.", "These runs were for 3 cuts of its faces together."]}}